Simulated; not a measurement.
{"formula": "Y2Mo4O15", "space_group": "P2_1/c", "property": "point defect", "of": {"defect": "Co on Mo's site", "site": ["Mo", "4e", 0.1196, 0.0962, 0.1551]}, "method": {"name": "HSE06 supercell at one k-point, with the atoms held where r²SCAN left them after a search in PBEsol, and corrected for its size", "program": "VASP 6.6.1, with our DFT code for the band gap and the permittivities, and pydefect 0.10.1 for the correction", "known_error": "Twelve levels of V to Ni in five semiconductors, none an oxide or halide, lay 0.2 eV too near the valence band on average and up to 0.75."}, "notes": ["Where Co has a partly filled d or f shell, its levels are less sure, since its structures and spins come from semilocal functionals, and a hybrid too can misplace such a shell.", "Only the nearest neighbours are listed, so longer bonds may be left out.", "The remaining notes are on the crystal's structure and ground state.", "In a wide-gap oxide of Ti, V, Nb, Ta, Mo or W, the gap in r²SCAN is typically 0 to 15% below the measured edge of absorption, by our tests."], "caution": "Some of these results are doubtful; see the notes after them.", "structure": {"cell": {"a": 6.818, "b": 9.605, "c": 10.587, "beta": 105.27}, "sites": [["Y", "4e", 0.2892, 0.0231, 0.7246], ["Mo", "4e", 0.1196, 0.0962, 0.1551], ["Mo", "4e", 0.4195, 0.7435, 0.9893], ["O", "2a", 0, 0, 0], ["O", "4e", 0.0523, 0.0292, 0.2914], ["O", "4e", 0.1108, 0.2227, 0.6461], ["O", "4e", 0.2557, 0.6352, 0.3843], ["O", "4e", 0.2814, 0.6529, 0.0821], ["O", "4e", 0.3767, 0.0567, 0.1812], ["O", "4e", 0.3802, 0.168, 0.9006], ["O", "4e", 0.4791, 0.1266, 0.6039]], "relaxed_in": "r²SCAN", "starting_structure": "a measured one from the Crystallography Open Database"}, "values": {"host_band_gap_eV": 4.8, "transition_levels": [{"charges": "+2/+1", "above_valence_band_eV": 1.19, "below_conduction_band_eV": 3.61}, {"charges": "+1/-1", "above_valence_band_eV": 2.02, "below_conduction_band_eV": 2.78}, {"charges": "-1/-2", "above_valence_band_eV": 2.73, "below_conduction_band_eV": 2.07}, {"charges": "-2/-3", "above_valence_band_eV": 4.05, "below_conduction_band_eV": 0.75}]}, "ground_state": {"method": "r²SCAN", "program": "our DFT code", "energy_above_hull_meV_per_atom": 0, "magnetic_order": "none"}, "notes_on_the_results": {"notes": ["Charges from +3 to −4 were calculated, in a supercell of 84 atoms whose images lie 11.0 Å apart. There, at one mean-value k-point, away from Γ, VASP relaxed 42 defect structures with PBEsol, and then, with r²SCAN, the best at each charge that the defect held. A relaxation stops, often at its first step in the second functional, once it is predicted to gain under 4 meV more in the first or 8 meV in the second, and that gain is counted. One that runs out of steps may have up to 50 meV left. The size correction (after Kumagai and Oba) uses a static permittivity of 8.0 to 9.1 by axis. Of two sites it is on the one that is lowest at a charge of −3, by 0.68 eV in PBEsol. Its other charges were started only there, and on another site its levels may differ.", "VASP then ran HSE06 on six of the defect's structures and on the perfect cell, with the atoms held. Those are the states that were stable in r²SCAN or might become so, with any other spin that lay lowest in PBEsol but that neither of the two could hold, and the hybrid hasn't tested any other charge. The valence-band top is the perfect cell's highest level, moved by r²SCAN's step from its k-point to the true top, and the gap of 4.8 eV is HSE06's by our DFT code.", "As the Fermi level rises through the gap, the defect's charge goes from +2 to +1, then −1, then −2, then −3. (+2/+1) lies 1.19 eV above the valence-band top and 3.61 eV below the conduction-band bottom. (+1/−1) lies 2.02 eV above the valence-band top and 2.78 eV below the conduction-band bottom. It takes more than one electron at once (negative U), and there the charge 0 lies 0.40 eV higher. (−1/−2) lies 2.73 eV above the valence-band top and 2.07 eV below the conduction-band bottom. (−2/−3) lies 4.05 eV above the valence-band top and 0.75 eV below the conduction-band bottom.", "Counting from the valence-band top, the study from r²SCAN's energies, in the same gap, has (+2/+1) at 1.20 eV; (+1/0) at 1.68 eV; (0/−1) at 2.10 eV; (−1/−2) at 3.14 eV; (−2/−3) at 4.46 eV.", "At a charge of −3, with four unpaired electrons and 78% of the atoms' spin on one Co, it has 4 O at 1.76 to 2.05 Å, where Mo had 4 O at 1.74 to 1.87 Å, and one O atom has moved 0.7 Å off its site. At a charge of −2, with five unpaired electrons and 66% of the atoms' spin on one Co, it has 4 O at 1.75 to 1.95 Å, where Mo had 4 O at 1.74 to 1.87 Å. At a charge of −1, with four unpaired electrons and 65% of the atoms' spin on one Co, it has 4 O at 1.68 to 1.92 Å, where Mo had 4 O at 1.74 to 1.87 Å. At a charge of +1, with two unpaired electrons and 71% of the atoms' spin on one Co, it has 5 O at 1.63 to 1.88 Å, where Mo had 4 O at 1.74 to 1.87 Å, and lies 0.6 Å off the site, and one O atom has moved 1.0 Å off its site, and two O have formed a bond of 1.43 Å. At a charge of +2, with five unpaired electrons and 47% of the atoms' spin on one Co, it has 4 O at 1.64 to 1.90 Å, where Mo had 4 O at 1.74 to 1.87 Å (of which 1 O is now 2.03 Å away), and lies 0.8 Å off the site, and one O atom has moved 0.9 Å towards the defect's site, and two O have formed a bond of 1.32 Å.", "At a charge of +2, HSE06 leaves a force of 1.7 eV/Å, net of any in the perfect cell, on an atom, so that state might gain up to some tenths of an eV by relaxing.", "In r²SCAN another spin lay about as low at a charge of +1. The hybrid may not have been run with that spin, so such a charge may be more stable than it seems here.", "In the study in r²SCAN, the last electron at a charge of −3 is bound hardly more deeply, if at all, than one that traps itself in the perfect crystal, which gains 0.68 eV with its self-interaction avoided. So it may belong or pass to the host, and that charge may not be stable. In such a compound of Mo, HSE06's gap may be too wide as well as too narrow, and the levels' depths err with it."]}, "run_times": {"this_property": ["Our DFT code, r²SCAN single point (42 atoms, 20 k-points): 65 s on 4 vCPUs (Intel Xeon Platinum 8259CL).", "Our DFT code, HSE06 single point with band energies (42 atoms, 12 k-points, bands at 2 k-points): 2.4 min on 32 vCPUs (AMD EPYC).", "Our DFT code, r²SCAN single point with band energies (42 atoms, 36 k-points, bands at 4 k-points): 15 s on 16 vCPUs (AMD EPYC).", "Our DFT code, r²SCAN DFPT Γ-point phonons, permittivity and Born charges with their ground state (42 atoms, 20 k-points, further k-points of its own for the field's response): 2.8 min on 16 vCPUs (AMD EPYC).", "pydefect, finite-size charge corrections, 52 runs: 2 to 4 s each on 4 vCPUs, summing to 2.1 min.", "Its runs, timed or not, include those on the perfect crystal, and the semilocal search for the defect's structures."]}}